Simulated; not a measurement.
{"formula": "K2NaTlAs2", "space_group": "Ibam", "property": "Bader charges", "method": {"name": "r²SCAN+rVV10, with Bader's analysis of the density", "program": "our DFT code", "known_error": "In our tests on over 100 crystals, our DFT code's and VASP's mean charges of an element differed by 0.01 e in the median, and by about 0.3 e at most, in perchlorates, where our DFT code's match a calculation with all the electrons."}, "notes": ["A Bader charge is not an oxidation state: in a salt it's usually smaller, and in an alloy it also counts how the atoms share the space.", "Our own script averages the atoms' charges, and gives any maximum of the density on a bond between two like atoms of a non-metal or metalloid to those atoms.", "The values leave out spin–orbit coupling.", "The remaining notes are on the crystal's structure and ground state.", "Without spin–orbit coupling, a narrow gap in r²SCAN+rVV10 of a compound of Sb, Te, Hg or Tl can be too wide as well as too narrow."], "values": {"mean_charges_e": {"K": 0.76, "Na": 0.79, "Tl": 0.23, "As": -1.27}, "mean_basin_volumes_Å3": {"K": 24.2, "Na": 10.0, "Tl": 26.6, "As": 45.7}}, "structure": {"cell": {"a": 6.706, "b": 15.328, "c": 6.865}, "sites": [["K", "8j", 0.2443, 0.1735, 0], ["Na", "4a", 0, 0, 0.25], ["Tl", "4b", 0.5, 0, 0.25], ["As", "8j", 0.2268, 0.3952, 0]], "relaxed_in": "r²SCAN+rVV10", "starting_structure": "a calculated one from the Open Quantum Materials Database"}, "ground_state": {"method": "r²SCAN+rVV10", "program": "our DFT code", "energy_above_hull_meV_per_atom": 0, "magnetic_order": "none"}, "run_times": {"this_property": ["Our DFT code, r²SCAN+rVV10 single point with Bader charges (12 atoms, 120 k-points): 55 s on 4 vCPUs (Intel Xeon)."]}}